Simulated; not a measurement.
{"formula": "Ba8CoTi3Si8O32", "space_group": "P4", "property": "orbital make-up of the electronic states", "method": {"name": "r²SCAN+U (U = 2.3 eV on Co and 1.4 eV on Ti), with Löwdin's projections of the states", "program": "our DFT code", "known_error": "In our tests on eleven compounds of Cr to Ni, VASP's U, which acts on other orbitals than our DFT code's, gave the d states 1 to 9 points more of the valence edge, in one made the lowest empty state another band's, and moved the d states' centre up by up to 0.4 eV and the anion's p down by up to 0.6 in the five where those were compared, while another choice of orbitals often changes a share by 10 to 60% of itself."}, "notes": ["Our DFT code projects the states on free atoms' orbitals, made orthogonal by Löwdin's method, and our own script averages over energy, so counts and shares are approximate.", "A shell's centre is the mean energy of the middle 80% of its filled states, over all its element's atoms, and its marks are the means around their 10% and 90% points. Its count includes its share of the bonds, so a formally empty shell has one too.", "What a shell has below the lowest energy that is counted, as in the 2s bands of N, O and F, is left out, so its count can be short.", "Energies are from the valence-band top, and states are counted down to −12 eV, or −17 for Ba 5p. A shell may have gaps between its marks, so its centre is a mean and needn't be a level. Weight in a distant band can pull a mark far out, and the centre too.", "The U lowers the filled states of the shell that it acts on and raises the empty ones, so these figures depend on its size.", "The shares of the highest filled and the lowest empty state are means over any states that are degenerate with them. Those within 0.3 eV can differ, since a flatter band nearby can outweigh that state.", "The rest of the states lies in shells that aren't named, such as most elements' outer s, or in no orbital, as between the atoms. Most metals' empty p shells aren't projected on, so their neighbours' counts and shares take in part of that weight.", "The empty d shell of Ba is projected on for the shares, and not for the counts.", "The d shell of Ba is wide enough to take in part of the neighbours' states, so its weight in the filled states can be too high.", "These states are calculated without spin–orbit coupling, which would split Ba 5p.", "The remaining notes are on the crystal's structure and ground state.", "In our tests on oxides, the gap in r²SCAN with a U missed measured ones by 0.5 eV on average, and was about as often too wide as too narrow.", "r²SCAN+U can choose the wrong magnetic order, or give one to a crystal that really has none."], "caution": "The crystal's structure or ground state is in some doubt; see the notes after the results.", "structure": {"cell": {"a": 12.072, "c": 5.23}, "sites": [["Ba", "4d", 0.0771, 0.2507, 0], ["Ba", "4d", 0.2496, 0.5774, 0.0014], ["Co", "1a", 0, 0, 0.5539], ["Ti", "1b", 0.5, 0.5, 0.5434], ["Ti", "2c", 0, 0.5, 0.5394], ["Si", "4d", 0.1208, 0.7527, 0.52], ["Si", "4d", 0.2503, 0.378, 0.5189], ["O", "1a", 0, 0, 0.2268], ["O", "1b", 0.5, 0.5, 0.2201], ["O", "2c", 0, 0.5, 0.2157], ["O", "4d", 0.0647, 0.8591, 0.6595], ["O", "4d", 0.0644, 0.6433, 0.6469], ["O", "4d", 0.1223, 0.7542, 0.2156], ["O", "4d", 0.1426, 0.4359, 0.6491], ["O", "4d", 0.2509, 0.3769, 0.2145], ["O", "4d", 0.2497, 0.7508, 0.6336], ["O", "4d", 0.3581, 0.4339, 0.6527]], "relaxed_in": "r²SCAN+U (U = 2.3 eV on Co and 1.4 eV on Ti)", "starting_structure": "a calculated one from the Materials Project"}, "values": {"filled_shells": {"Ba 5p": {"electrons_per_atom": 5.9, "centre_eV": -10.21, "lower_mark_eV": -10.4, "upper_mark_eV": -9.4}, "Co 3d": {"electrons_per_atom": 6.7, "centre_eV": -4.85, "lower_mark_eV": -6.6, "upper_mark_eV": -1.0}, "Ti 3d": {"electrons_per_atom": 2.0, "centre_eV": -2.54, "lower_mark_eV": -4.7, "upper_mark_eV": -1.0}, "Si 3p": {"electrons_per_atom": 0.9, "centre_eV": -3.89, "lower_mark_eV": -6.7, "upper_mark_eV": -1.6}, "O 2p": {"electrons_per_atom": 5.2, "centre_eV": -2.18, "lower_mark_eV": -5.2, "upper_mark_eV": -0.5}}, "shares_within_0.3_eV_of_the_valence_band_top_percent": {"O 2p": 93, "Co 3d": 4, "Ba 5d": 1, "the rest": 2}, "shares_within_0.3_eV_of_the_conduction_band_bottom_percent": {"Co 3d": 63, "O 2p": 33, "Ba 5d": 1, "the rest": 2}, "shares_of_the_highest_filled_state_percent": {"O 2p": 88, "Co 3d": 8, "Ba 5d": 1, "Si 3p": 1, "the rest": 2}, "shares_of_the_lowest_empty_state_percent": {"Co 3d": 52, "O 2p": 44, "Ba 5d": 2, "the rest": 3}, "other_spins_edge_below_the_valence_band_top_eV": 0.07, "other_spins_edge_above_the_conduction_band_bottom_eV": 2.51, "top_and_bottom_have_opposite_spins": true}, "ground_state": {"method": "r²SCAN+U", "program": "our DFT code", "energy_above_hull_meV_per_atom": 20, "magnetic_order": "ferromagnetic", "kind_of_order_is_decided_in_this_method": false}, "notes_on_the_results": {"notes": ["The highest energy at which Ba 5p holds most of the states is −9.94 eV, and the next band begins 2.15 eV above that.", "The remaining notes are on the crystal's structure and ground state.", "The magnetic order is undecided, since the lowest states are too close to rank with confidence."]}, "run_times": {"this_property": ["Our DFT code, r²SCAN+U single point with density of states, 2 runs (52 atoms, 45 k-points, 275-point k-mesh for the density of states, spin-polarised): 9.2 to 9.4 min each on 16 vCPUs (AMD EPYC).", "Of these, the runs added for the analysis of the shells (methods run: r²SCAN+U) used 2.5 vCPU-hours.", "Of these, the runs added for the analysis of the band edges (methods run: r²SCAN+U) used 2.5 vCPU-hours.", "A calculation may also rest on runs that weren't added for it."]}}